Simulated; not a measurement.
{"formula": "LiC2O2", "space_group": "C2/m", "property": "point defect", "of": {"defect": "F on O's site", "site": ["O", "4i", 0.1925, 0, 0.1342]}, "method": {"name": "r²SCAN supercell at one k-point, searched from several starting structures in PBEsol, relaxed in VASP, given its energies by single points in our DFT code, corrected for its size, and set against HSE06's band edges", "program": "VASP 6.6.1 for the supercells' structures, with our DFT code for their energies, our DFT code for the band edges and the permittivity, and pydefect 0.10.1 for the correction", "known_error": "Twenty donors' levels were 0.15 eV from measured ones on average, but the seven deeper than 0.1 eV were 0.4 off and the worst 1.4; formation energies were 0.5 eV off for Schottky and Frenkel pairs, nearly all in halides, and a like calculation of neutral oxygen vacancies was 0.8 eV off. All those tests but the oxygen vacancies' had VASP's energies for the supercells, and not our DFT code's. The cells weren't relaxed again in our DFT code, which would usually change the energies only slightly. A capture's relaxation and emission peak are more sensitive to that."}, "notes": ["Charges from +1 to −1 were calculated, in a supercell of 80 atoms whose images lie 9.5 Å apart. There, at one mean-value k-point, away from Γ, VASP relaxed twelve defect structures with PBEsol, and then, with r²SCAN, the best at each charge that the defect held. A relaxation stops, often at its first step in the second functional, once it is predicted to gain under 4 meV more in the first or 8 meV in the second, and that gain is counted. One that runs out of steps may have up to 50 meV left. The size correction (after Kumagai and Oba) uses a static permittivity of 3.7 to 6.2 by axis. Of two sites it is on the one that is lowest at a charge of +1, by 0.03 eV in PBEsol. Its other charges were started only there, and on another site its levels may differ.", "The remaining notes are on the crystal's structure and ground state.", "The gap in r²SCAN is typically 20 to 30% too narrow, by our tests."], "caution": "Some of these results are doubtful; see the notes after them.", "values": {"host_band_gap_eV": 3.7, "stable_charges": [1, 0, -1], "transition_levels": [{"charges": "+1/0", "above_valence_band_eV": 2.08, "below_conduction_band_eV": 1.62}, {"charges": "0/-1", "above_valence_band_eV": 2.33, "below_conduction_band_eV": 1.36}], "formation_energy_with_fermi_level_at_valence_band_top_eV": {"+1": 1.01, "0": 3.09, "-1": 5.42}, "formation_energy_with_fermi_level_in_mid_gap_eV": 2.86, "growth_for_these_energies": {"favours_the_defect": "most", "chemical_potentials_from_elements_at_0_K_eV": {"F": -3.34, "O": -2.05}, "in_equilibrium_with": ["the phases into which the crystal would decompose, in its place", "elemental C", "solid CO₂ from the Materials Project", "solid Li₂CO₃ from the Materials Project", "solid LiF from the Materials Project"]}, "unpaired_electrons": {"+1": 0, "0": 1, "-1": 0}, "capture_of_a_carrier": {"charge_before": 0, "captures": "hole", "zero_phonon_line_eV": 2.08, "relaxation_energy_eV": 1.4, "mean_phonon_energy_meV": 89, "huang_rhys_factor": 15.7, "classical_barrier_to_nonradiative_capture_eV": 0.08, "emission_peak_if_radiative_eV": null, "emission_width_at_300_K_eV": null}}, "structure": {"cell": {"a": 7.126, "b": 9.53, "c": 3.294, "beta": 101.2}, "sites": [["Li", "4g", 0, 0.1459, 0], ["C", "4h", 0, 0.3914, 0.5], ["C", "4i", 0.3603, 0, 0.334], ["O", "4h", 0, 0.2597, 0.5], ["O", "4i", 0.1925, 0, 0.1342]], "relaxed_in": "r²SCAN", "starting_structure": "a calculated one from the Materials Project"}, "ground_state": {"method": "r²SCAN", "program": "our DFT code", "energy_above_hull_meV_per_atom": 294, "magnetic_order": "none"}, "notes_on_the_results": {"notes": ["Aligned by the mean electrostatic potential, HSE06's valence-band top lies 0.76 eV below r²SCAN's, and its conduction-band bottom 0.39 eV above r²SCAN's, whose gap is 2.55 eV with the supercell's settings. Unless it is said below, a deep level stays put while those edges move, so its depth changes by that edge's shift.", "The formation energies and levels are from single points in our DFT code with r²SCAN, at the same k-point, on the structures that VASP relaxed: the perfect cell's and the defect's at charges of +1, 0 and −1. The elements' energies are our DFT code's too, as the chemical potentials are. The structures, the spins, the orbitals that decide which states count and the relaxation that follows a capture are VASP's. So are r²SCAN's own gap and band edges above, and the energy by which the perfect crystal traps a carrier, which therefore compares only roughly with the energies here.", "At a charge of +1, it has 1 C at 1.33 Å, where O had 1 C at 1.25 Å. At a charge of 0, with one unpaired electron and 66% of the atoms' spin on two C, it has 1 C at 1.43 Å, where O had 1 C at 1.25 Å, and lies 0.3 Å off the site. At a charge of −1, it has 4 Li at 1.88 to 1.97 Å, where O had 1 C at 1.25 Å and 2 Li at 1.94 Å (of which 1 C is now 2.38 Å away), and lies 1.7 Å off the site.", "These energies put the crystal 294 meV per atom above its competing phases of other formulas, so it is taken as level with them, which narrows the chemical potentials' range or fixes them.", "At a charge of 0 the defect can capture a hole from the valence-band top, which frees 2.08 eV. The atoms then move, by 2.6 amu^½ Å in mass-weighted distance, and give 1.40 eV to phonons, so the emission peaks at 0.68 eV. Of that relaxation, 0.29 eV is the correction for the cell's size, mostly for the ions' polarisation beyond it. The motion and its forces are only those within the cell. By the forces that set off that motion, the phonons' mean energy is 89 meV, and so the Huang–Rhys factor is 16. That makes the band 0.83 eV wide at half its height in the cold, and 0.86 eV at 300 K. The two states' parabolas cross 0.08 eV up, which is the classical barrier to capture without light. Any error in HSE06's gap passes into these energies. Stiff modes rule the phonons' mean energy, so the Huang–Rhys factor is a lower bound. By these energies so much of what the capture frees goes to phonons that it would hardly give light, so its peak and width are only for information. The hole is taken from its band's edge, though by this method it first traps itself in this crystal, by 0.39 eV, which would lower the zero-phonon line by as much. In our tests in GaN, this method's emission peaks were 0.15 to 0.9 eV too low.", "F₂ and O₂ are taken as no richer than at 1000 K and 1 bar, and all else is at 0 K. No growth is in equilibrium with so unstable a crystal. Its own atoms' chemical potentials are on average 0.29 eV higher than those that are used, and one element's may be many times that, which would shift the formation energies, but not the levels.", "Only the nearest neighbours are listed, so longer bonds may be left out. HSE06 often makes so wide a gap too narrow, by a few tenths of an eV or, in the widest, by over 2 eV, so levels may lie further from one edge or both than is given, and one just inside the true gap may be missed. The edges' error also passes into the formation energies of charged states, and of those with a shallow or localised carrier."]}, "run_times": {"this_property": ["Our DFT code, r²SCAN single point (10 atoms, 96 k-points): 6 s on 4 vCPUs (Intel Xeon).", "Our DFT code, HSE06 single point with band energies (10 atoms, 96 k-points, bands at 2 k-points): 62 s on 16 vCPUs (Intel Xeon).", "Our DFT code, r²SCAN single point with band energies (10 atoms, 175 k-points, bands at 4 k-points): 7 s on 4 vCPUs (Intel Xeon).", "Our DFT code, r²SCAN DFPT Γ-point phonons, permittivity and Born charges with their ground state (10 atoms, 144 k-points, further k-points of its own for the field's response): 14 s on 16 vCPUs (Intel Xeon).", "pydefect, finite-size charge corrections, 13 runs: 2 to 3 s each on 4 vCPUs, summing to 27 s.", "Our DFT code, r²SCAN single point, 4 runs (80 atoms, 1 k-point): from 16 s to 39 s (spin-polarised) on 4 vCPUs (Intel Xeon), summing to 97 s.", "Its runs, timed or not, include those on the perfect crystal, and any on an element, but not those behind its hull of competing phases."]}}